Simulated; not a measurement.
{"pair": "Al–I", "atomic_numbers": [13, 53], "series": ["Short-range repulsion between Al and another atom", "Short-range repulsion between I and another atom"], "about": "The energy of two neutral atoms as they're pushed together, over that of the separate atoms in the same method. It sets how an ion scatters and slows in plasma etching, sputtering and implantation. Each value is that of the lowest electronic state found with the nuclei at rest. A real collision can be too fast to stay in that state, and can eject electrons, and in a solid the neighbours change the last few eV.", "method": "All-electron calculations in PySCF, spin-unrestricted, with scalar relativity (spin-free X2C), Gaussian nuclei, density fitting and no spin–orbit coupling. The basis is Dyall's uncontracted all-electron triple-zeta one, to which we added even-tempered diffuse functions, and d and f functions in its gaps. It has no counterpoise correction. Of the functionals, r²SCAN is the main one, and only ωB97M-V has a term for dispersion.", "search": "At each distance r²SCAN searched the spins and the numbers of filled σ, π, δ and φ orbitals, in the like double-zeta basis, with real orbitals and the symmetry C2v. It moved one electron at a time, tried the neighbouring distances' configurations and orbitals, and tried opposite spins on the two atoms. The other methods ranked up to twelve of its configurations within 2 eV of its lowest, in that basis. Its own lowest few and each of theirs were then run in the triple-zeta basis, where each method gives its lowest. They all start from r²SCAN's orbitals, so they can miss a state that it puts higher or lacks, as where Hartree–Fock would part the two spins further, or slide into another of the same symmetry. No solution's stability was tested, so one may be a saddle point, and too high. For each free atom, up to eight within 2 eV were run in every method. A d-block atom was also run from every high-spin filling of its s and d orbitals, and of their hybrids. Under about 100 eV, Hartree–Fock then made a like search of its own for the pair, and gives the lower of its two results. MP2 and CCSD(T) weren't run on that search's states.", "correlated_methods": "CCSD(T) is unrestricted MP2 in the triple-zeta basis, plus the difference between CCSD(T) and MP2 in the double-zeta one, without its highest empty orbitals. For the pair it's the lowest over the configurations that are lowest in r²SCAN, ωB97M-V or MP2. A run with an amplitude over 0.6 has broken down, and isn't counted, for the pair or for an atom. CCSD(T) also needs the same Hartree–Fock determinant in both bases. So under 100 eV it isn't given where a jump in the difference between their MP2 correlation energies suggests otherwise, as at about 0.2% of points. MP2 and CCSD(T) correlate the outer 36 of the 66 electrons, and are given only at distances where a gap still lies between those and the rest. In MP2 tests of four heavy pairs that freeze shallow shells, that raised the repulsion by up to 4% at 20 to 110 eV, and by up to 16% at a few eV.", "formulas": "ZBL, Kr–C and Molière aren't calculations of this pair. They're the general screened Coulomb formulas that simulators of sputtering and implantation use, with the last two on Firsov's screening length, as in SDTrimSP's manual (Mutzke et al., report IPP 2019-02).", "numerical_checks": "A sample of 89 pairs was searched again, about twice as widely. Atoms with open d shells are the hardest to search, and there is one such atom in 39 of those pairs, and two in 14. Of the sample's 1845 distances, the second search was over 0.05 eV lower at 5 (at worst by 0.08 eV, for Mg–La at 2.2 Å, or 4% of its energy of 2.11 eV), and the first at 4 (at worst by 0.12 eV, for Br–Zr at 2 Å, or 7.1% of its energy of -1.67 eV). At 24 test geometries of 12 pairs, a much finer grid, exact integrals on the same density, and dropping fewer nearly dependent functions each moved r²SCAN's repulsion by at most 0.004 eV, and at most 0.7%.", "lab_check": "This sort of pair hasn't been checked against measurements, which we have only for pairs of noble gases. Pairs of noble gases missed our check against 26 curves of 14 pairs, which were fitted to the scattering of fast beams between 1954 and 1974, and mostly come from one review (Leonas, Sov. Phys. Usp. 15, 266 (1973)). At the middles of those curves, from 0.4 to 78 eV, r²SCAN's closest approach is off by a mean 5.4% (the mark was 5%, the signed mean is +3.7% and the worst 13%), CCSD(T)'s by 5.4% and the ZBL formula's by 9.7%. In its changes between pairs, of a mean 0.61 Å, r²SCAN is off by 21% (the mark was a third), with the right sign in 219 of the 222 over 0.1 Å.", "doubts": ["Some of these results are doubtful; see the notes after them."], "free_atoms_in_r²SCAN": {"Al": {"spin": 1, "highest_filled_level_eV": -3.33}, "I": {"spin": 1, "highest_filled_level_eV": -7.0}}, "energies_eV": [{"distance_Å": 0.25, "r²SCAN": 7374.6, "LDA": 7355.7, "PBE0": 7371.9, "ωB97M-V": 7375.9, "Hartree–Fock": 7390.3, "MP2": 7378.3, "CCSD(T)": 7380.5, "ZBL": 7457.7, "Kr–C": 7287.4, "Molière": 7267.1}, {"distance_Å": 0.3, "r²SCAN": 4917.9, "LDA": 4901.0, "PBE0": 4915.8, "ωB97M-V": 4919.5, "Hartree–Fock": 4933.8, "MP2": 4921.7, "CCSD(T)": 4923.9, "ZBL": 4857.2, "Kr–C": 4775.4, "Molière": 4923.0}, {"distance_Å": 0.35, "r²SCAN": 3414.4, "LDA": 3399.4, "PBE0": 3412.6, "ωB97M-V": 3416.0, "Hartree–Fock": 3430.0, "MP2": 3417.9, "CCSD(T)": 3419.8, "ZBL": 3300.4, "Kr–C": 3258.1, "Molière": 3490.6}, {"distance_Å": 0.4, "r²SCAN": 2410.9, "LDA": 2397.8, "PBE0": 2409.3, "ωB97M-V": 2412.3, "Hartree–Fock": 2422.6, "MP2": 2413.9, "CCSD(T)": 2414.9, "ZBL": 2318.2, "Kr–C": 2292.3, "Molière": 2556.2}, {"distance_Å": 0.45, "r²SCAN": 1746.0, "LDA": 1735.9, "PBE0": 1745.0, "ωB97M-V": 1747.6, "Hartree–Fock": 1756.8, "MP2": 1748.5, "CCSD(T)": 1749.7, "ZBL": 1672.3, "Kr–C": 1652.9, "Molière": 1916.1}, {"distance_Å": 0.5, "r²SCAN": 1299.2, "LDA": 1289.7, "PBE0": 1298.3, "ωB97M-V": 1300.5, "Hartree–Fock": 1309.7, "MP2": 1301.0, "CCSD(T)": 1302.1, "ZBL": 1233.0, "Kr–C": 1216.4, "Molière": 1461.4}, {"distance_Å": 0.6, "r²SCAN": 772.4, "LDA": 764.5, "PBE0": 771.3, "ωB97M-V": 772.7, "Hartree–Fock": 780.6, "MP2": 772.8, "CCSD(T)": 773.9, "ZBL": 705.8, "Kr–C": 692.1, "Molière": 881.6}, {"distance_Å": 0.7, "r²SCAN": 475.9, "LDA": 469.6, "PBE0": 475.1, "ωB97M-V": 476.2, "Hartree–Fock": 482.9, "MP2": 476.0, "CCSD(T)": 477.1, "ZBL": 425.6, "Kr–C": 414.6, "Molière": 549.9}, {"distance_Å": 0.8, "r²SCAN": 293.5, "LDA": 288.8, "PBE0": 293.0, "ωB97M-V": 293.7, "Hartree–Fock": 298.4, "MP2": 293.0, "CCSD(T)": 293.8, "ZBL": 266.8, "Kr–C": 258.2, "Molière": 350.9}, {"distance_Å": 0.9, "r²SCAN": 185.9, "LDA": 182.3, "PBE0": 185.5, "ωB97M-V": 186.1, "Hartree–Fock": 189.4, "MP2": 185.2, "CCSD(T)": 185.8, "ZBL": 172.3, "Kr–C": 165.6, "Molière": 227.6}, {"distance_Å": 1.0, "r²SCAN": 122.1, "LDA": 119.4, "PBE0": 122.0, "ωB97M-V": 122.4, "Hartree–Fock": 125.0, "MP2": 121.5, "CCSD(T)": 122.0, "ZBL": 114.0, "Kr–C": 108.7, "Molière": 149.5}, {"distance_Å": 1.1, "r²SCAN": 82.94, "LDA": 80.64, "PBE0": 82.85, "ωB97M-V": 83.12, "Hartree–Fock": 85.45, "MP2": 82.32, "CCSD(T)": 82.82, "ZBL": 77.01, "Kr–C": 72.56, "Molière": 99.25}, {"distance_Å": 1.2, "r²SCAN": 57.39, "LDA": 55.4, "PBE0": 57.32, "ωB97M-V": 57.51, "Hartree–Fock": 59.68, "MP2": 56.81, "CCSD(T)": 57.29, "ZBL": 52.97, "Kr–C": 49.1, "Molière": 66.43}, {"distance_Å": 1.3, "r²SCAN": 39.76, "LDA": 37.97, "PBE0": 39.67, "ωB97M-V": 39.8, "Hartree–Fock": 41.87, "MP2": 39.18, "CCSD(T)": 39.65, "ZBL": 37.04, "Kr–C": 33.59, "Molière": 44.77}, {"distance_Å": 1.4, "r²SCAN": 27.07, "LDA": 25.45, "PBE0": 26.97, "ωB97M-V": 27.04, "Hartree–Fock": 29.01, "MP2": 26.48, "CCSD(T)": 26.95, "ZBL": 26.28, "Kr–C": 23.17, "Molière": 30.35}, {"distance_Å": 1.5, "r²SCAN": 17.79, "LDA": 16.34, "PBE0": 17.7, "ωB97M-V": 17.73, "Hartree–Fock": 19.58, "MP2": 17.21, "CCSD(T)": 17.67, "ZBL": 18.91, "Kr–C": 16.09, "Molière": 20.68}, {"distance_Å": 1.6, "r²SCAN": 11.03, "LDA": 9.75, "PBE0": 10.95, "ωB97M-V": 10.95, "Hartree–Fock": 12.68, "MP2": 10.49, "CCSD(T)": 10.93, "ZBL": 13.78, "Kr–C": 11.24, "Molière": 14.16}, {"distance_Å": 1.8, "r²SCAN": 2.716, "LDA": 1.726, "PBE0": 2.684, "ωB97M-V": 2.65, "Hartree–Fock": 4.139, "MP2": 2.283, "CCSD(T)": 2.662, "ZBL": 7.568, "Kr–C": 5.561, "Molière": 6.709}, {"distance_Å": 2.0, "r²SCAN": -1.341, "LDA": -2.134, "PBE0": -1.339, "ωB97M-V": -1.385, "Hartree–Fock": -0.064, "MP2": -1.668, "CCSD(T)": -1.341, "ZBL": 4.322, "Kr–C": 2.79, "Molière": 3.219}, {"distance_Å": 2.2, "r²SCAN": -3.16, "LDA": -3.838, "PBE0": -3.141, "ωB97M-V": -3.19, "Hartree–Fock": -1.973, "MP2": -3.401, "CCSD(T)": -3.115, "ZBL": 2.548, "Kr–C": 1.415, "Molière": 1.56}], "closest_approach": {"about": "The turning point of a head-on collision with that energy in the centre-of-mass frame, by interpolating each method's energies.", "values": [{"energy_eV": 1, "distance_Å": {"r²SCAN": 1.867, "LDA": 1.828, "PBE0": 1.866, "ωB97M-V": 1.865, "Hartree–Fock": 1.933, "MP2": 1.85, "CCSD(T)": 1.866, "ZBL": 2.579, "Kr–C": 2.303, "Molière": 2.324}, "formulas'_errors_in_%_of_r²SCAN's_distance": {"ZBL": 38.1, "Kr–C": 23.4, "Molière": 24.5}, "of_the_methods_but_Hartree–Fock": {"spread_in_%_of_r²SCAN's_distance": 2.1, "against_ZBL": "all stop the atoms closer together"}}, {"energy_eV": 3, "distance_Å": {"r²SCAN": 1.79, "LDA": 1.756, "PBE0": 1.789, "ωB97M-V": 1.788, "Hartree–Fock": 1.841, "MP2": 1.775, "CCSD(T)": 1.788, "ZBL": 2.137, "Kr–C": 1.979, "Molière": 2.019}, "formulas'_errors_in_%_of_r²SCAN's_distance": {"ZBL": 19.4, "Kr–C": 10.5, "Molière": 12.8}, "of_the_methods_but_Hartree–Fock": {"spread_in_%_of_r²SCAN's_distance": 1.9, "against_ZBL": "all stop the atoms closer together"}}, {"energy_eV": 10, "distance_Å": {"r²SCAN": 1.619, "LDA": 1.596, "PBE0": 1.617, "ωB97M-V": 1.617, "Hartree–Fock": 1.649, "MP2": 1.609, "CCSD(T)": 1.617, "ZBL": 1.705, "Kr–C": 1.633, "Molière": 1.693}, "formulas'_errors_in_%_of_r²SCAN's_distance": {"ZBL": 5.4, "Kr–C": 0.9, "Molière": 4.6}, "of_the_methods_but_Hartree–Fock": {"spread_in_%_of_r²SCAN's_distance": 1.4, "against_ZBL": "all stop the atoms closer together"}}, {"energy_eV": 30, "distance_Å": {"r²SCAN": 1.374, "LDA": 1.36, "PBE0": 1.373, "ωB97M-V": 1.374, "Hartree–Fock": 1.391, "MP2": 1.369, "CCSD(T)": 1.373, "ZBL": 1.361, "Kr–C": 1.33, "Molière": 1.403}, "formulas'_errors_in_%_of_r²SCAN's_distance": {"ZBL": -0.9, "Kr–C": -3.2, "Molière": 2.1}, "of_the_methods_but_Hartree–Fock": {"spread_in_%_of_r²SCAN's_distance": 1.0, "against_ZBL": "they disagree on the sign"}}, {"energy_eV": 100, "distance_Å": {"r²SCAN": 1.051, "LDA": 1.044, "PBE0": 1.051, "ωB97M-V": 1.051, "Hartree–Fock": 1.058, "MP2": 1.049, "CCSD(T)": 1.051, "ZBL": 1.033, "Kr–C": 1.02, "Molière": 1.098}, "formulas'_errors_in_%_of_r²SCAN's_distance": {"ZBL": -1.7, "Kr–C": -2.9, "Molière": 4.5}, "of_the_methods_but_Hartree–Fock": {"spread_in_%_of_r²SCAN's_distance": 0.7, "against_ZBL": "all stop the atoms farther apart"}}, {"energy_eV": 300, "distance_Å": {"r²SCAN": 0.795, "LDA": 0.792, "PBE0": 0.795, "ωB97M-V": 0.796, "Hartree–Fock": 0.799, "MP2": 0.795, "CCSD(T)": 0.796, "ZBL": 0.774, "Kr–C": 0.768, "Molière": 0.836}, "formulas'_errors_in_%_of_r²SCAN's_distance": {"ZBL": -2.7, "Kr–C": -3.5, "Molière": 5.1}, "of_the_methods_but_Hartree–Fock": {"spread_in_%_of_r²SCAN's_distance": 0.5, "against_ZBL": "all stop the atoms farther apart"}}, {"energy_eV": 1000, "distance_Å": {"r²SCAN": 0.549, "LDA": 0.547, "PBE0": 0.549, "ωB97M-V": 0.549, "Hartree–Fock": 0.551, "MP2": 0.549, "CCSD(T)": 0.549, "ZBL": 0.536, "Kr–C": 0.534, "Molière": 0.574}, "formulas'_errors_in_%_of_r²SCAN's_distance": {"ZBL": -2.3, "Kr–C": -2.8, "Molière": 4.7}, "of_the_methods_but_Hartree–Fock": {"spread_in_%_of_r²SCAN's_distance": 0.4, "against_ZBL": "all stop the atoms farther apart"}}, {"energy_eV": 3000, "distance_Å": {"r²SCAN": 0.3683, "LDA": 0.3676, "PBE0": 0.3682, "ωB97M-V": 0.3683, "Hartree–Fock": 0.3689, "MP2": 0.3684, "CCSD(T)": 0.3685, "ZBL": 0.3631, "Kr–C": 0.3614, "Molière": 0.3738}, "formulas'_errors_in_%_of_r²SCAN's_distance": {"ZBL": -1.4, "Kr–C": -1.9, "Molière": 1.5}, "of_the_methods_but_Hartree–Fock": {"spread_in_%_of_r²SCAN's_distance": 0.2, "against_ZBL": "all stop the atoms farther apart"}}]}, "momentum_transfer_cross_section": {"about": "The classical scattering integral of 1 − cos θ over the impact area, at that energy in the centre-of-mass frame, by our own quadrature. A calculated curve counts only where it's positive, so the pair's attraction is left out. The nuclear stopping is the energy that the moving atom loses to one at rest, integrated over the impact area, and so is that area times half its loss in a head-on collision. It's for the elements' mean masses, and leaves out electronic stopping.", "values": [{"energy_eV": 100, "area_Å²": {"r²SCAN": 4.2, "LDA": 4.14, "PBE0": 4.2, "ωB97M-V": 4.2, "Hartree–Fock": 4.27, "MP2": 4.18, "CCSD(T)": 4.2, "ZBL": 3.97, "Kr–C": 3.87, "Molière": 4.42}, "formulas'_errors_in_%_of_r²SCAN's_area": {"ZBL": -5.4, "Kr–C": -7.9, "Molière": 5.2}, "nuclear_stopping": {"Al on I": {"energy_in_the_laboratory_eV": 121, "eV_Å²": {"r²SCAN": 147.0, "ZBL": 139.0}}, "I on Al": {"energy_in_the_laboratory_eV": 570, "eV_Å²": {"r²SCAN": 693.0, "ZBL": 655.0}}}}, {"energy_eV": 300, "area_Å²": {"r²SCAN": 2.42, "LDA": 2.4, "PBE0": 2.42, "ωB97M-V": 2.43, "Hartree–Fock": 2.45, "MP2": 2.42, "CCSD(T)": 2.42, "ZBL": 2.3, "Kr–C": 2.26, "Molière": 2.67}, "formulas'_errors_in_%_of_r²SCAN's_area": {"ZBL": -5.0, "Kr–C": -6.7, "Molière": 10.0}, "nuclear_stopping": {"Al on I": {"energy_in_the_laboratory_eV": 364, "eV_Å²": {"r²SCAN": 255.0, "ZBL": 242.0}}, "I on Al": {"energy_in_the_laboratory_eV": 1711, "eV_Å²": {"r²SCAN": 1200.0, "ZBL": 1140.0}}}}, {"energy_eV": 1000, "area_Å²": {"r²SCAN": 1.23, "LDA": 1.22, "PBE0": 1.23, "ωB97M-V": 1.23, "Hartree–Fock": 1.24, "MP2": 1.23, "CCSD(T)": 1.23, "ZBL": 1.16, "Kr–C": 1.14, "Molière": 1.35}, "formulas'_errors_in_%_of_r²SCAN's_area": {"ZBL": -6.0, "Kr–C": -7.1, "Molière": 9.5}, "nuclear_stopping": {"Al on I": {"energy_in_the_laboratory_eV": 1213, "eV_Å²": {"r²SCAN": 431.0, "ZBL": 405.0}}, "I on Al": {"energy_in_the_laboratory_eV": 5703, "eV_Å²": {"r²SCAN": 2030.0, "ZBL": 1910.0}}}}, {"energy_eV": 3000, "area_Å²": {"r²SCAN": 0.577, "LDA": 0.575, "PBE0": 0.577, "ωB97M-V": 0.578, "Hartree–Fock": 0.58, "MP2": 0.578, "CCSD(T)": 0.578, "ZBL": 0.557, "Kr–C": 0.552, "Molière": 0.618}, "formulas'_errors_in_%_of_r²SCAN's_area": {"ZBL": -3.5, "Kr–C": -4.3, "Molière": 7.0}, "nuclear_stopping": {"Al on I": {"energy_in_the_laboratory_eV": 3638, "eV_Å²": {"r²SCAN": 607.0, "ZBL": 586.0}}, "I on Al": {"energy_in_the_laboratory_eV": 17110, "eV_Å²": {"r²SCAN": 2860.0, "ZBL": 2760.0}}}}]}, "electronic_states": {"about": "In r²SCAN. The screening is the energy as a share of the bare nuclei's repulsion. The spin is the excess of electrons with one spin over those with the other, or 2S. Where S² is well over S(S + 1), the determinant mixes several spin states, and its spin needn't be the true ground state's. Other methods' spins are given where their lowest configuration's differs. A dipole is positive if the second atom's end is. The next configuration's energy is over the lowest's, and is given only where one that was run lies within 1 eV. It has to differ in its numbers of σ, π, δ or φ electrons, or of doubly filled orbitals.", "values": [{"distance_Å": 0.25, "screening": 0.186, "electrons": "26 σ, 28 π, 12 δ", "spin": 0, "S²": 0.0, "highest_filled_level_eV": -4.5, "dipole_D": 2.11, "starts_tried": 4}, {"distance_Å": 0.3, "screening": 0.149, "electrons": "26 σ, 28 π, 12 δ", "spin": 0, "S²": 0.0, "highest_filled_level_eV": -5.33, "dipole_D": -0.55, "starts_tried": 10}, {"distance_Å": 0.35, "screening": 0.12, "electrons": "26 σ, 28 π, 12 δ", "spin": 0, "S²": 0.0, "highest_filled_level_eV": -1.71, "dipole_D": -1.14, "starts_tried": 13}, {"distance_Å": 0.4, "screening": 0.0972, "electrons": "26 σ, 29 π, 11 δ", "spin": 2, "S²": 2.01, "highest_filled_level_eV": -1.78, "dipole_D": -2.4, "spin_in_other_methods": {"LDA": 0}, "next_configuration_eV": 0.04, "starts_tried": 26}, {"distance_Å": 0.45, "screening": 0.0792, "electrons": "27 σ, 29 π, 10 δ", "spin": 4, "S²": 6.01, "highest_filled_level_eV": -2.2, "dipole_D": -1.54, "starts_tried": 22}, {"distance_Å": 0.5, "screening": 0.0655, "electrons": "28 σ, 29 π, 9 δ", "spin": 2, "S²": 2.1, "highest_filled_level_eV": -2.44, "dipole_D": -0.44, "next_configuration_eV": 0.84, "starts_tried": 21}, {"distance_Å": 0.6, "screening": 0.0467, "electrons": "30 σ, 28 π, 8 δ", "spin": 0, "S²": 0.0, "highest_filled_level_eV": -3.64, "dipole_D": 1.77, "next_configuration_eV": 0.84, "starts_tried": 16}, {"distance_Å": 0.7, "screening": 0.0336, "electrons": "30 σ, 28 π, 8 δ", "spin": 0, "S²": 0.0, "highest_filled_level_eV": -3.12, "dipole_D": 4.82, "next_configuration_eV": 0.87, "starts_tried": 14}, {"distance_Å": 0.8, "screening": 0.0237, "electrons": "30 σ, 28 π, 8 δ", "spin": 0, "S²": 0.0, "highest_filled_level_eV": -3.0, "dipole_D": 5.31, "next_configuration_eV": 0.47, "starts_tried": 12}, {"distance_Å": 0.9, "screening": 0.0169, "electrons": "30 σ, 28 π, 8 δ", "spin": 0, "S²": 0.0, "highest_filled_level_eV": -3.02, "dipole_D": 4.92, "next_configuration_eV": 0.49, "starts_tried": 12}, {"distance_Å": 1.0, "screening": 0.0123, "electrons": "30 σ, 28 π, 8 δ", "spin": 0, "S²": 0.0, "highest_filled_level_eV": -3.09, "dipole_D": 4.46, "next_configuration_eV": 0.64, "starts_tried": 12}, {"distance_Å": 1.1, "screening": 0.0092, "electrons": "30 σ, 28 π, 8 δ", "spin": 0, "S²": 0.0, "highest_filled_level_eV": -3.22, "dipole_D": 4.08, "next_configuration_eV": 0.85, "starts_tried": 12}, {"distance_Å": 1.2, "screening": 0.00694, "electrons": "30 σ, 28 π, 8 δ", "spin": 0, "S²": 0.0, "highest_filled_level_eV": -3.41, "dipole_D": 3.79, "starts_tried": 12}, {"distance_Å": 1.3, "screening": 0.00521, "electrons": "30 σ, 28 π, 8 δ", "spin": 0, "S²": 0.0, "highest_filled_level_eV": -3.66, "dipole_D": 3.57, "starts_tried": 8}, {"distance_Å": 1.4, "screening": 0.00382, "electrons": "30 σ, 28 π, 8 δ", "spin": 0, "S²": 0.0, "highest_filled_level_eV": -3.9, "dipole_D": 3.41, "starts_tried": 8}, {"distance_Å": 1.5, "screening": 0.00269, "electrons": "30 σ, 28 π, 8 δ", "spin": 0, "S²": 0.0, "highest_filled_level_eV": -4.13, "dipole_D": 3.26, "starts_tried": 7}, {"distance_Å": 1.6, "screening": 0.00178, "electrons": "30 σ, 28 π, 8 δ", "spin": 0, "S²": 0.0, "highest_filled_level_eV": -4.33, "dipole_D": 3.1, "starts_tried": 7}, {"distance_Å": 1.8, "screening": 0.000493, "electrons": "30 σ, 28 π, 8 δ", "spin": 0, "S²": 0.0, "highest_filled_level_eV": -4.68, "dipole_D": 2.58, "starts_tried": 7}, {"distance_Å": 2.0, "screening": -0.00027, "electrons": "30 σ, 28 π, 8 δ", "spin": 0, "S²": 0.0, "highest_filled_level_eV": -5.04, "dipole_D": 1.73, "starts_tried": 7}, {"distance_Å": 2.2, "screening": -0.000701, "electrons": "30 σ, 28 π, 8 δ", "spin": 0, "S²": 0.0, "highest_filled_level_eV": -5.43, "dipole_D": 0.64, "starts_tried": 7}]}, "convergence_with_the_basis": [{"distance_Å": 0.35, "r²SCAN_eV": {"double_zeta": 3454.2, "triple_zeta": 3414.4, "quadruple_zeta": 3407.4}, "triple_over_quadruple_in_%": 0.2}, {"distance_Å": 0.8, "r²SCAN_eV": {"double_zeta": 296.2, "triple_zeta": 293.5, "quadruple_zeta": 293.2}, "triple_over_quadruple_in_%": 0.1}, {"distance_Å": 1.4, "r²SCAN_eV": {"double_zeta": 27.28, "triple_zeta": 27.07, "quadruple_zeta": 27.02}, "triple_over_quadruple_in_%": 0.2}, {"distance_Å": 1.8, "r²SCAN_eV": {"double_zeta": 2.784, "triple_zeta": 2.716, "quadruple_zeta": 2.708}, "triple_over_quadruple_in_%": 0.3}], "against_VASP": {"about": "How close VASP's PAW files can come. These are other runs than those above: r²SCAN without spin and with Fermi smearing of 0.3 eV, for the pair and its atoms, so that both codes treat spin and occupations alike. The values are free energies. VASP had its PBE-made files, a cubic box of 11 Å and the stated cutoff. Its error is against PySCF with all electrons, and includes those of its frozen cores, its overlapping spheres, its cutoff and its box, and that of PySCF's basis. The box's reached 3.5% in tests with Cs, at 3 eV. VASP's error is given as a percentage only where the all-electron repulsion is over 3 eV. A null is a run that didn't converge or finish, as VASP's may not where its spheres overlap far.", "values": [{"distance_Å": 0.9, "all_electrons_eV": 186.4, "VASP_eV": {"Al and I at 400 eV": 114.2, "Al_sv_GW and I_sv_GW at 900 eV": null}, "error_in_%": {"Al and I at 400 eV": -38.8}}, {"distance_Å": 1.0, "all_electrons_eV": 122.7, "VASP_eV": {"Al and I at 400 eV": 90.31, "Al_sv_GW and I_sv_GW at 900 eV": 82.14}, "error_in_%": {"Al and I at 400 eV": -26.4, "Al_sv_GW and I_sv_GW at 900 eV": -33.1}}, {"distance_Å": 1.1, "all_electrons_eV": 83.53, "VASP_eV": {"Al and I at 400 eV": 70.99, "Al_sv_GW and I_sv_GW at 900 eV": 65.35}, "error_in_%": {"Al and I at 400 eV": -15.0, "Al_sv_GW and I_sv_GW at 900 eV": -21.8}}, {"distance_Å": 1.2, "all_electrons_eV": 58.0, "VASP_eV": {"Al and I at 400 eV": 54.21, "Al_sv_GW and I_sv_GW at 900 eV": 52.83}, "error_in_%": {"Al and I at 400 eV": -6.5, "Al_sv_GW and I_sv_GW at 900 eV": -8.9}}, {"distance_Å": 1.3, "all_electrons_eV": 40.38, "VASP_eV": {"Al and I at 400 eV": 39.6, "Al_sv_GW and I_sv_GW at 900 eV": 40.3}, "error_in_%": {"Al and I at 400 eV": -1.9, "Al_sv_GW and I_sv_GW at 900 eV": -0.2}}, {"distance_Å": 1.4, "all_electrons_eV": 27.7, "VASP_eV": {"Al and I at 400 eV": 27.59, "Al_sv_GW and I_sv_GW at 900 eV": 28.02}, "error_in_%": {"Al and I at 400 eV": -0.4, "Al_sv_GW and I_sv_GW at 900 eV": 1.1}}, {"distance_Å": 1.5, "all_electrons_eV": 18.43, "VASP_eV": {"Al and I at 400 eV": 18.36, "Al_sv_GW and I_sv_GW at 900 eV": 18.55}, "error_in_%": {"Al and I at 400 eV": -0.4, "Al_sv_GW and I_sv_GW at 900 eV": 0.7}}, {"distance_Å": 1.6, "all_electrons_eV": 11.67, "VASP_eV": {"Al and I at 400 eV": 11.59, "Al_sv_GW and I_sv_GW at 900 eV": 11.71}, "error_in_%": {"Al and I at 400 eV": -0.7, "Al_sv_GW and I_sv_GW at 900 eV": 0.3}}, {"distance_Å": 1.8, "all_electrons_eV": 3.36, "VASP_eV": {"Al and I at 400 eV": 3.314, "Al_sv_GW and I_sv_GW at 900 eV": 3.351}, "error_in_%": {"Al and I at 400 eV": -1.4, "Al_sv_GW and I_sv_GW at 900 eV": -0.3}}, {"distance_Å": 2.0, "all_electrons_eV": -0.695, "VASP_eV": {"Al and I at 400 eV": -0.721, "Al_sv_GW and I_sv_GW at 900 eV": -0.708}}, {"distance_Å": 2.2, "all_electrons_eV": -2.511, "VASP_eV": {"Al and I at 400 eV": -2.533, "Al_sv_GW and I_sv_GW at 900 eV": -2.515}}]}, "notes_on_the_results": {"doubts": ["At 0.5 Å a coupled-cluster amplitude is over 0.25, so one determinant describes the pair poorly, and MP2 and CCSD(T) are less sure there."]}, "run_times": ["a free atom's levels in PySCF, in r²SCAN and then Hartree–Fock, to choose its frozen core, 2 runs (1 atoms): 2 to 10 s each on 16 vCPUs (AMD EPYC).", "all-electron runs of a free atom in PySCF: a search of its configurations in r²SCAN, and then LDA, PBE0, ωB97M-V, Hartree–Fock, MP2 and CCSD(T), 2 runs (1 atoms): 10 to 36 s each on 16 vCPUs (AMD EPYC, Intel Xeon).", "all-electron runs of the pair at each distance in PySCF: a search of its configurations in r²SCAN, and then LDA, PBE0, ωB97M-V, Hartree–Fock, MP2 and CCSD(T) (2 atoms): 2,489 s on 32 vCPUs (AMD EPYC).", "a search of the pair's configurations, in all-electron Hartree–Fock in PySCF (2 atoms): 422 s on 16 vCPUs (AMD EPYC).", "all-electron r²SCAN single points without spin in PySCF, of the pair and its atoms (2 atoms): 64 s on 16 vCPUs (AMD EPYC)."]}